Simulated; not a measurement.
{"formula": "Ag2MgF4", "space_group": "Cmmm", "property": "effective masses", "method": {"name": "r²SCAN without spin–orbit coupling or phonons, as the bare bands' conductivity masses, averaged over each edge's carriers at 300 K", "program": "The DFT code and BoltzTraP2 26.3.1"}, "notes": ["A carrier's mass is the harmonic mean over directions.", "The distance to the next band is the least at one k-point, among the states within 0.1 eV of the edge.", "Values are capped at 50 mₑ. A heavier mass is only rough, and the interpolation's noise can make it far too light.", "Coordinates of k are in the reciprocal axes of the conventional cell.", "The remaining notes are on the crystal's structure and ground state.", "r²SCAN puts Cu's and Ag's filled d levels too high, so such a compound's gap is typically 1 to 2 eV too narrow, and can close."], "caution": "Some of these results are doubtful; see the notes after them.", "values": {"electron_mass_mₑ": 0.54, "electron_masses_by_direction_mₑ": {"along a": 0.52, "along b": 0.53, "along c": 0.58}, "electron_density_of_states_mass_mₑ": 0.54, "effective_density_of_conduction_states_at_300_K_per_cm3": 9.9e+18, "conduction_bottom_at": "Γ", "distance_to_the_next_conduction_band_eV": 3.63, "hole_mass_mₑ": 1.6, "hole_masses_by_direction_mₑ": {"along a": 0.77, "along c": 1.8, "along b": "over 50"}, "hole_density_of_states_mass_mₑ": 4.6, "effective_density_of_valence_states_at_300_K_per_cm3": 2.5e+20, "valence_top_at": "zone-boundary point k = (0, 0, 0.5)", "distance_to_the_next_valence_band_eV": 0.13}, "structure": {"cell": {"a": 7.576, "b": 9.608, "c": 3.04}, "sites": [["Ag", "4e", 0.25, 0.25, 0], ["Mg", "2c", 0.5, 0, 0.5], ["F", "4g", 0.3277, 0, 0], ["F", "4j", 0, 0.2948, 0.5]], "relaxed_in": "r²SCAN", "starting_structure": "a calculated one, made by putting other elements into a structure from the Materials Project or the Crystallography Open Database and relaxing it with the learned potential PET-OMat"}, "ground_state": {"method": "r²SCAN", "program": "dft", "energy_above_hull_meV_per_atom": 67, "magnetic_order": "none"}, "notes_on_the_results": {"notes": ["Holes, whose edge lies at the zone-boundary point k = (0, 0, 0.5): 0.77 mₑ along a, 1.76 along c and 630 along b, with a harmonic mean of 1.61. Their density-of-states mass, with all bands and valleys, is 4.60 mₑ. At the edge's own wavevector, the next band lies 0.31 eV lower. Among the states within 0.1 eV of the edge, that vertical distance falls to about 0.13 eV.", "The gap of these bands, 1.53 eV, is well under HSE06's with spin–orbit coupling, 2.85, so their edges may be other states than the real ones, or have other shapes.", "The remaining notes are on the crystal's structure and ground state.", "Another structure of this formula, one from Alexandria in space group I4/mmm, lies 30 meV per atom below the crystal."], "on_the_method": {"known_error": "These bands' gap is far from HSE06's, which our tests don't cover, and a light band's mass can then be off by a factor of two or more."}}, "run_times": {"this_property": ["r²SCAN single point with band energies, 3 runs (7 atoms, 72 k-points): from 9 s (bands at 90 k-points) to 23 s (bands at 291 k-points) on 4 vCPUs (AMD EPYC), summing to 42 s.", "r²SCAN single point with band energies, 2 runs (7 atoms, 72 k-points, bands at 320 k-points): 4 to 6 s each on 16 vCPUs (AMD EPYC).", "BoltzTraP2, band interpolation and Boltzmann transport (7 atoms, 3 bands, 596 irreducible k-points): 7 s on 4 vCPUs (AMD EPYC).", "Together these used 5.9 vCPU-minutes."]}}